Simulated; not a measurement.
{"formula": "Er2ZnS4", "space_group": "Pnma", "property": "Raman spectrum", "method": {"name": "harmonic modes at Γ, from force constants, Born charges and Raman tensors by perturbation theory in r²SCAN, with Placzek's formula for a powder's areas at 532 nm and 300 K, off resonance", "program": "Our DFT code, with our own scripts for the modes, their symmetries and their areas", "known_error": "In our tests on 40 insulators, half of 110 measured Raman lines were met within 1.4%, and nine in ten within 7%; the line of largest area was the one that is measured strongest in 8 of 10 crystals (whose spectra we took from memory), and no efficiency was set against a measured one."}, "notes": ["Strongest means of largest area. Widths aren't calculated, and a narrow line may stand taller.", "Only a few kinds of bond are examined in naming a mode's motion, so it may also stretch others.", "Our tests of these vibrations against measurement had no crystal with a partly filled 4f shell in the core.", "The remaining notes are on the crystal's structure and ground state.", "Er is calculated as trivalent, with its 4f electrons held in the core, so their moment and levels are left out. Its PAW file is pslibrary's, regenerated with an added f projector that was set by agreement with VASP.", "The gap in r²SCAN is usually too narrow, but the 4f levels that are left out, above all Pr's and Tb's, can really lie inside a wide gap, and make the real one narrower still."], "caution": "Some of these results are doubtful; see the notes after them.", "values": {"lines_allowed_by_symmetry": 36, "strongest_line_cm-1": 292, "strongest_line_percent_of_area": 15, "strongest_line_efficiency_1e-9_per_cm_per_sr": 120, "total_efficiency_1e-9_per_cm_per_sr": 810, "lines": [{"frequency_cm-1": 49, "symmetry": "B3g", "area_percent_of_strongest": null, "kinetic_energy_and_motion": "Er 80%"}, {"frequency_cm-1": 56, "symmetry": "Ag", "area_percent_of_strongest": 6, "kinetic_energy_and_motion": "Er 86%"}, {"frequency_cm-1": 76, "symmetry": "B2g", "area_percent_of_strongest": 3, "kinetic_energy_and_motion": "Zn 45%, Er 41%"}, {"frequency_cm-1": 77, "symmetry": "Ag", "area_percent_of_strongest": 17, "kinetic_energy_and_motion": "Zn 43%, Er 40%, S 16%"}, {"frequency_cm-1": 79, "symmetry": "B1g", "area_percent_of_strongest": 28, "kinetic_energy_and_motion": "Zn 57%, Er 28%, S 16%"}, {"frequency_cm-1": 100, "symmetry": "B3g", "area_percent_of_strongest": 5, "kinetic_energy_and_motion": "Zn 67%, S 20%"}, {"frequency_cm-1": 101, "symmetry": "B2g", "area_percent_of_strongest": "<1", "kinetic_energy_and_motion": "Er 54%, Zn 25%, S 21%"}, {"frequency_cm-1": 105, "symmetry": "Ag", "area_percent_of_strongest": 9, "kinetic_energy_and_motion": "Er 45%, Zn 37%, S 18%"}, {"frequency_cm-1": 121, "symmetry": "B2g", "area_percent_of_strongest": 1, "kinetic_energy_and_motion": "Er 67%, Zn 22%"}, {"frequency_cm-1": 125, "symmetry": "B1g", "area_percent_of_strongest": "<1", "kinetic_energy_and_motion": "Er 68%, Zn 16%, S 15%"}, {"frequency_cm-1": 141, "symmetry": "Ag", "area_percent_of_strongest": 7, "kinetic_energy_and_motion": "Zn 56%, S 27%, Er 17%; shifts ZnS₄ groups"}, {"frequency_cm-1": 148, "symmetry": "B2g", "area_percent_of_strongest": 3, "kinetic_energy_and_motion": "Zn 54%, Er 24%, S 22%; shifts ZnS₄ groups"}, {"frequency_cm-1": 191, "symmetry": "B3g", "area_percent_of_strongest": 4, "kinetic_energy_and_motion": "S 95%; turns ZnS₄ groups"}, {"frequency_cm-1": 206, "symmetry": "B1g", "area_percent_of_strongest": "<1", "kinetic_energy_and_motion": "S 98%; turns ZnS₄ groups"}, {"frequency_cm-1": 209, "symmetry": "Ag", "area_percent_of_strongest": 4, "kinetic_energy_and_motion": "S 81%; bends ZnS₄ groups"}, {"frequency_cm-1": 218, "symmetry": "B2g", "area_percent_of_strongest": 72, "kinetic_energy_and_motion": "S 93%; turns ZnS₄ groups"}, {"frequency_cm-1": 219, "symmetry": "Ag", "area_percent_of_strongest": 19, "kinetic_energy_and_motion": "S 90%; turns ZnS₄ groups"}, {"frequency_cm-1": 220, "symmetry": "B3g", "area_percent_of_strongest": 60, "kinetic_energy_and_motion": "S 100%; bends ZnS₄ groups"}, {"frequency_cm-1": 220, "symmetry": "B1g", "area_percent_of_strongest": 2, "kinetic_energy_and_motion": "S 90%; bends ZnS₄ groups"}, {"frequency_cm-1": 224, "symmetry": "B2g", "area_percent_of_strongest": 7, "kinetic_energy_and_motion": "S 85%"}, {"frequency_cm-1": 230, "symmetry": "B1g", "area_percent_of_strongest": 20, "kinetic_energy_and_motion": "S 92%; turns ZnS₄ groups"}, {"frequency_cm-1": 236, "symmetry": "B3g", "area_percent_of_strongest": "<1", "kinetic_energy_and_motion": "S 85%"}, {"frequency_cm-1": 242, "symmetry": "Ag", "area_percent_of_strongest": 8, "kinetic_energy_and_motion": "S 77%, Zn 22%"}, {"frequency_cm-1": 249, "symmetry": "Ag", "area_percent_of_strongest": 1, "kinetic_energy_and_motion": "S 96%; bends ZnS₄ groups"}, {"frequency_cm-1": 254, "symmetry": "B3g", "area_percent_of_strongest": 39, "kinetic_energy_and_motion": "S 90%; stretches Er–S"}, {"frequency_cm-1": 258, "symmetry": "B2g", "area_percent_of_strongest": 2, "kinetic_energy_and_motion": "S 81%, Zn 19%"}, {"frequency_cm-1": 270, "symmetry": "B1g", "area_percent_of_strongest": 3, "kinetic_energy_and_motion": "S 93%; stretches Er–S"}, {"frequency_cm-1": 271, "symmetry": "B2g", "area_percent_of_strongest": 15, "kinetic_energy_and_motion": "S 89%; stretches Er–S"}, {"frequency_cm-1": 292, "symmetry": "Ag", "area_percent_of_strongest": 100, "kinetic_energy_and_motion": "S 94%; stretches Er–S"}, {"frequency_cm-1": 293, "symmetry": "B3g", "area_percent_of_strongest": 34, "kinetic_energy_and_motion": "S 98%; stretches Er–S"}, {"frequency_cm-1": 295, "symmetry": "B1g", "area_percent_of_strongest": 56, "kinetic_energy_and_motion": "S 95%; stretches Er–S"}, {"frequency_cm-1": 302, "symmetry": "B2g", "area_percent_of_strongest": 43, "kinetic_energy_and_motion": "S 95%; stretches Er–S"}, {"frequency_cm-1": 328, "symmetry": "Ag", "area_percent_of_strongest": 68, "kinetic_energy_and_motion": "S 99%; stretches Zn–S"}, {"frequency_cm-1": 333, "symmetry": "B2g", "area_percent_of_strongest": "<1", "kinetic_energy_and_motion": "S 96%; stretches Zn–S"}, {"frequency_cm-1": 361, "symmetry": "Ag", "area_percent_of_strongest": 36, "kinetic_energy_and_motion": "S 91%; stretches Zn–S antisymmetrically"}, {"frequency_cm-1": 372, "symmetry": "B2g", "area_percent_of_strongest": "<1", "kinetic_energy_and_motion": "S 93%; stretches Er–S"}], "optical_modes_by_where_symmetry_allows_them": {"Raman": "11Ag + 7B1g + 11B2g + 7B3g", "infrared": "13B1u + 9B2u + 13B3u", "neither Raman nor infrared": "10Au"}, "mean_electronic_permittivity": 5.5}, "structure": {"cell": {"a": 13.372, "b": 7.791, "c": 6.27}, "sites": [["Er", "4a", 0, 0, 0], ["Er", "4c", 0.2343, 0.25, 0.4956], ["Zn", "4c", 0.4083, 0.25, 0.9117], ["S", "4c", 0.0701, 0.25, 0.7434], ["S", "4c", 0.4098, 0.25, 0.2751], ["S", "8d", 0.1681, 0.5132, 0.2443]], "relaxed_in": "r²SCAN", "starting_structure": "a calculated one from the Materials Project"}, "ground_state": {"method": "r²SCAN", "program": "our DFT code", "energy_above_hull_meV_per_atom": 13, "magnetic_order_without_4f_moments": "none"}, "notes_on_the_results": {"notes": ["Its lines under 50 cm⁻¹ aren't counted among the strongest, in the shares or in the efficiencies. They lie close to the laser's own line, and their areas go nearly as the inverse square of an unsure frequency. As calculated, and in percent of the strongest line above 50 cm⁻¹, the area is 9 at 49 cm⁻¹.", "The line at 218 cm⁻¹ is 72% as strong as the strongest, so the calculation's error could make them change places.", "A spectrum might not resolve the strongest and the line at 293.2 cm⁻¹. As one line, they would have an efficiency of 160 × 10⁻⁹ per cm and steradian, but only vibrations that symmetry makes equal count as one line here.", "In the vibration at 292 cm⁻¹, with the largest move of an atom taken as 0.1 Å, the first-order changes of length include −0.05 to +0.10 Å for Zn–S (2.28 to 2.37 Å long, and changing most at 2.36) and −0.09 to +0.10 Å for Er–S (2.69 to 2.75 Å long, and changing most at 2.69).", "For the three strongest lines above 50 cm⁻¹, the sites with at least 15% of the kinetic energy are: S3 (62%) and S1 (29%) in the Ag line at 292 cm⁻¹; S2 (42%) and S3 (37%) in the B2g line at 218 cm⁻¹; S1 (49%), S2 (30%) and S3 (20%) in the Ag line at 328 cm⁻¹. An element's sites are numbered in the structure's order.", "With a least direct gap of only 2.76 eV in r²SCAN, the Raman strengths are rough, and in our test a gap of 1.2 eV gave ZnO the wrong strongest line. They grow fast as a gap narrows, so any error in the gap shows in them, and a laser of 2.33 eV that is near the real gap, or above it, gives other strengths, by resonance.", "A separate calculation of its harmonic spectrum, by frozen waves, found no imaginary mode at its own wavevectors.", "The remaining notes are on the crystal's structure and ground state.", "Learned potentials relaxed some other structures of this formula and put them higher, and DFT didn't calculate them, so one may still be lower."]}, "run_times": {"this_property": ["Our DFT code, r²SCAN DFPT Γ-point phonons, permittivity and Born charges with their ground state (28 atoms, 24 k-points, 192-point k-mesh for the field's response in a reduced basis): 3.4 min on one H100 GPU.", "Our DFT code, r²SCAN DFPT Raman tensors and χ⁽²⁾ with their ground state (28 atoms, 24 k-points, 192-point k-mesh for the field's response in a reduced basis): 75 min on 16 vCPUs (Intel Xeon).", "Together these used 20 vCPU-hours and 3.4 min of an H100."]}}